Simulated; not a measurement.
{"material": "ZrNBr on BiClTe", "family": "stacked monolayers of unlike semiconductors", "design": {"first": "BiClTe", "second": "ZrNBr"}, "what": "The band offsets of one monolayer on another. The barrier for an electron is the second sheet's conduction edge less the first's, and for a hole the first's valence edge less the second's. Where a sheet's two faces are of different elements, the one named last faces the other sheet. A polar sheet's free structure may be given either way up. No sheet's stability was tested. Structures are Cartesian, in Å.", "method": "The programs are VASP 6.6.1 (our patched build r9) and our DFT code, both without spin polarisation. Each free sheet is relaxed in r²SCAN+rVV10 in VASP, within its structure type, after a rough relaxation in PBEsol. Its band edges against the vacuum are from HSE06 in VASP, plus a shift by spin–orbit coupling. Its r²SCAN edges, which are given for comparison, are also VASP's, without the coupling. For BiClTe, the spin–orbit shift is the difference between HSE06's bands with and without the coupling, in our DFT code. That sheet's bands are then interpolated onto a finer k-mesh, with the help of r²SCAN's bands with the coupling, also from our DFT code. The rise in the vacuum level across BiClTe is from HSE06 in VASP, plus what the coupling adds to it in our DFT code's HSE06. For ZrNBr, the spin–orbit shift is from r²SCAN in VASP. A slightly strained common cell gives the spacing, the binding and the dipole that joining makes, which is added to the offsets. The stack is relaxed in r²SCAN+rVV10 in VASP, with no dipole correction. Its binding and dipole are from single points in r²SCAN+rVV10 in our DFT code, with a dipole correction and without spin–orbit coupling. The common cell stands for a twisted or incommensurate stack, on which the spacing and binding depend. The sheets' mixing of states and screening of each other are left out, as are excitons, and an alloy is one ordered cell. The check against measurements used only VASP, with spin–orbit shifts from r²SCAN, so the steps in our DFT code are untested against measurement.", "check_against_measurements": {"summary": "No barrier for electrons was scored against a measurement in this family. Five between dichalcogenides of Mo, W or Pt were missed by 0.07 eV on average (Baranowski 2017, Li 2021, Catanzaro 2023, Zhao 2024, Zhang 2025). The one that was found for another sheet, from MoS₂ into BN, is converted from two measurements for holes that disagree (Xing 2020, Huberich 2026), and the calculation is 1.3 eV under their mean. The barrier for holes failed its check, mostly through doubtful measurements that it missed by up to 2.8 eV, as from WSe₂ into SnS₂ (Zribi 2019). It was 0.4 to 0.5 eV too small into BN from three dichalcogenides (Ulstrup 2019, Sushko 2020, Magorrian 2022), and 0.4 too large from MoSe₂ into PbI₂ (Xiao 2020). From WS₂ into GaS it is 0.97 eV, against 0.58 for stoichiometric GaS and 0.92 for a sulphur-poor film (Lu 2021). The least change below is a guess from those misses. No binding energy was checked.", "properties": {"barrier for electrons": {"bar": "unchecked", "least_change_taken_as_resolved": "0.6 eV"}}, "failed": {"barrier for holes": "an error in a change of 1.12 eV, against a bar of 0.35 and 1.07 for predicting no change, mostly through three doubtful measurements among nine"}}, "caution": "Some of these results are doubtful; see the notes after them.", "first": {"name": "BiClTe", "formula": "BiTeCl", "structure_type": "octahedra, like CdI₂", "edges_against_the_facing_vacuum_eV": {"r2SCAN": {"valence": -6.131, "conduction": -3.958}, "HSE06": {"valence": -6.347, "conduction": -3.876}, "HSE06_with_spin_orbit_shift": {"valence": -5.883, "conduction": -4.546}}, "edges_in_this_cell's_zone": ["Γ", "Γ"], "gap_eV": 1.337, "least_direct_gap_eV": 1.337, "vacuum_rise_from_far_to_facing_side_eV": -1.3, "before_relaxing": {"symbols": ["Cl", "Bi", "Te"], "cell": [[3.7752, 0.0, 0.0], [-1.8876, 3.269419, 0.0], [0.0, 0.0, 17.550974]], "positions": [[0.0, 2.179613, 7.0], [0.0, 0.0, 8.489593], [1.8876, 1.089806, 10.550974]]}, "relaxed": {"symbols": ["Cl", "Bi", "Te"], "cell": [[4.247868, 0.0, 0.0], [-2.123934, 3.678762, 0.0], [0.0, 0.0, 17.38931]], "positions": [[-0.0, 2.452508, 7.0], [-0.0, 0.0, 8.623537], [2.123934, 1.226254, 10.38931]]}}, "second": {"name": "ZrNBr", "formula": "ZrNBr", "structure_type": "like β-ZrNCl", "edges_against_the_facing_vacuum_eV": {"r2SCAN": {"valence": -6.582, "conduction": -4.626}, "HSE06": {"valence": -6.989, "conduction": -4.391}, "HSE06_with_spin_orbit_shift": {"valence": -6.968, "conduction": -4.389}}, "edges_in_this_cell's_zone": ["0.15 Å⁻¹ from Γ", "K"], "gap_eV": 2.579, "least_direct_gap_eV": 3.064, "vacuum_rise_from_far_to_facing_side_eV": -0.0, "before_relaxing": {"symbols": ["Br", "Zr", "N", "N", "Zr", "Br"], "cell": [[3.62, 0.0, 0.0], [-1.81, 3.135012, 0.0], [0.0, 0.0, 20.678366]], "positions": [[1.81, 1.045004, 7.0], [0.0, 0.0, 9.039183], [-0.0, 2.090008, 9.489183], [0.0, 0.0, 11.189183], [-0.0, 2.090008, 11.639183], [1.81, 1.045004, 13.678366]]}, "relaxed": {"symbols": ["Br", "Zr", "N", "N", "Zr", "Br"], "cell": [[3.643729, 0.0, 0.0], [-1.821864, 3.155562, 0.0], [0.0, 0.0, 20.557215]], "positions": [[1.821864, 1.051854, 7.0], [0.0, -0.0, 8.977796], [0.0, 2.103708, 9.415787], [0.0, -0.0, 11.141428], [0.0, 2.103708, 11.579419], [1.821864, 1.051854, 13.557215]]}}, "alignment": "type I, with both carriers lowest in BiClTe", "barriers_from_first_into_second_eV": {"electron": 0.099, "hole": 1.144}, "stack": {"principal_strains": [[-0.0048, -0.0048], [0.0048, 0.0048]], "spacing_A": 3.633, "rigid_binding_meV_per_A2": 11.74, "rise_of_second_sheet_by_the_dipole_eV": -0.059, "before_relaxing": {"symbols": ["Cl", "Bi", "Te", "Cl", "Bi", "Te", "Cl", "Bi", "Te", "Br", "Zr", "N", "N", "Zr", "Br", "Br", "Zr", "N", "N", "Zr", "Br", "Br", "Zr", "N", "N", "Zr", "Br", "Br", "Zr", "N", "N", "Zr", "Br"], "cell": [[7.322575, 0.0, 0.0], [-3.661288, 6.341536, 0.0], [0.0, 0.0, 27.411525]], "positions": [[2.440858, 4.22769, 7.0], [-0.0, 4.22769, 8.623537], [1.220429, 2.113845, 10.38931], [2.440858, 0.0, 7.0], [0.0, 0.0, 8.623537], [-2.440858, 4.22769, 10.38931], [-1.220429, 2.113845, 7.0], [3.661287, 2.113845, 8.623537], [4.881716, 0.0, 10.38931], [5.801931, 1.226923, 20.411525], [-1.520644, 3.340768, 18.433729], [0.31, 2.283846, 17.995738], [-1.520644, 3.340768, 16.270097], [0.31, 2.283846, 15.832106], [5.801931, 1.226923, 13.85431], [2.140644, 1.226923, 20.411525], [2.140643, 3.340768, 18.433729], [3.971287, 2.283846, 17.995738], [2.140643, 3.340768, 16.270097], [3.971287, 2.283846, 15.832106], [2.140644, 1.226923, 13.85431], [3.971287, 4.397691, 20.411525], [0.31, 0.17, 18.433729], [-1.520644, 5.454613, 17.995738], [0.31, 0.17, 16.270097], [-1.520644, 5.454613, 15.832106], [3.971287, 4.397691, 13.85431], [0.31, 4.397691, 20.411525], [3.971287, 0.17, 18.433729], [2.140644, 5.454613, 17.995738], [3.971287, 0.17, 16.270097], [2.140644, 5.454613, 15.832106], [0.31, 4.397691, 13.85431]]}, "relaxed": {"symbols": ["Cl", "Bi", "Te", "Cl", "Bi", "Te", "Cl", "Bi", "Te", "Br", "Zr", "N", "N", "Zr", "Br", "Br", "Zr", "N", "N", "Zr", "Br", "Br", "Zr", "N", "N", "Zr", "Br", "Br", "Zr", "N", "N", "Zr", "Br"], "cell": [[7.322575, 0.0, 0.0], [-3.661288, 6.341536, 0.0], [0.0, 0.0, 27.578397]], "positions": [[2.442298, 4.226265, 7.000019], [-4.4e-05, 4.227576, 8.628043], [1.215914, 2.118125, 10.406001], [2.441263, 0.00184, 7.0], [-0.000371, 0.000425, 8.628942], [-2.433782, 4.226518, 10.400652], [-1.222336, 2.113317, 7.000244], [3.661361, 2.113366, 8.628283], [4.879097, -0.003317, 10.408712], [5.801836, 1.226583, 20.578363], [-1.519939, 3.340205, 18.605304], [0.309741, 2.283601, 18.170562], [-1.520606, 3.341159, 16.447019], [0.310104, 2.284616, 16.014491], [5.805141, 1.231909, 14.035393], [2.140574, 1.226651, 20.578383], [2.140806, 3.340219, 18.605563], [3.971211, 2.283627, 18.170417], [2.13919, 3.340436, 16.44736], [3.971599, 2.284634, 16.015924], [2.14505, 1.222373, 14.040206], [3.971304, 4.397344, 20.578397], [0.310305, 0.169586, 18.605634], [-1.52064, 5.454519, 18.170527], [0.309675, 0.170809, 16.447533], [-1.520205, 5.455713, 16.015391], [3.963834, 4.399385, 14.047331], [0.309951, 4.397388, 20.578318], [3.972055, 0.16932, 18.605169], [2.140844, 5.454145, 18.170535], [3.971826, 0.169575, 16.446891], [2.141086, 5.455284, 16.015017], [0.308589, 4.396772, 14.029387]]}}, "notes_on_the_results": {"warnings": ["One barrier is too near zero for this method to settle the type of alignment.", "ZrNBr isn't polar when free, but distorts in the stack. By our DFT code's single point on that sheet alone, the vacuum level then falls by 0.03 eV across it (2% of the smaller gap), from the first sheet's side to the second's. The dipole and the barriers leave that step out. It may be an artefact of relaxing a polar stack with no dipole correction."]}, "run_times": ["HSE06 bands of a free sheet in our DFT code, on 12×12 k-points (3 atoms): 20 s on 16 vCPUs (Intel Xeon).", "HSE06 bands of a free sheet with spin–orbit coupling in our DFT code, on 12×12 k-points (3 atoms): 348 s on 16 vCPUs (Intel Xeon).", "r²SCAN bands of a free sheet with spin–orbit coupling in our DFT code, on 24×24 k-points (3 atoms): 67 s on 16 vCPUs (AMD EPYC).", "single point in r²SCAN+rVV10, in our DFT code, 3 runs (9 to 33 atoms): 8 to 15 s each on 8 vCPUs (AMD EPYC)."]}